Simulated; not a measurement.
{"formula": "Sr4Ca3Zn", "space_group": "P4/mmm", "property": "Bader charges", "method": {"name": "r²SCAN, with Bader's analysis of the density", "program": "our DFT code", "known_error": "In our tests on over 100 crystals, our DFT code's and VASP's mean charges of an element differed by 0.01 e in the median, and by about 0.3 e at most, in perchlorates, where our DFT code's match a calculation with all the electrons."}, "notes": ["Sites are numbered by element in the order of the structure's list, and are given only where an element's atoms differ by 0.05 e or more.", "A Bader charge is not an oxidation state: in a salt it's usually smaller, and in an alloy it also counts how the atoms share the space.", "Our own script averages the atoms' charges, and gives any maximum of the density on a bond between two like atoms of a non-metal or metalloid to those atoms.", "Electrons between the atoms, as in an electride, count as an atom's unless the density has a maximum there."], "structure": {"cell": {"a": 4.022, "c": 21.828}, "sites": [["Sr", "2g", 0, 0, 0.1381], ["Sr", "2g", 0, 0, 0.4153], ["Ca", "1c", 0.5, 0.5, 0], ["Ca", "2h", 0.5, 0.5, 0.276], ["Zn", "1d", 0.5, 0.5, 0.5]], "relaxed_in": "r²SCAN", "starting_structure": "a calculated one from the Alexandria database"}, "values": {"mean_charges_e": {"Sr": 0.94, "Ca": -0.65, "Zn": -1.71}, "charges_of_unlike_sites_e": {"Sr1": 0.79, "Sr2": 1.09, "Ca1": -0.76, "Ca2": -0.6}, "mean_basin_volumes_Å3": {"Sr": 31.0, "Ca": 60.3, "Zn": 46.3}, "electrons_outside_the_atoms_per_formula_unit": 0.09}, "ground_state": {"method": "r²SCAN", "program": "our DFT code", "energy_above_hull_meV_per_atom": 43, "magnetic_order": "none"}, "notes_on_the_results": {"notes": ["The density has maxima away from the nuclei, whose 0.09 electrons per formula unit belong to no atom."]}, "run_times": {"this_property": ["Our DFT code, r²SCAN single point with Bader charges (8 atoms, 288 k-points): 28 s on 4 vCPUs (AMD EPYC)."]}}